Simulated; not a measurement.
{"formula": "Sr2RhH7", "space_group": "C2/c", "property": "refractive index and optical absorption", "method": {"name": "r²SCAN by independent particles, moved to HSE06's gap, without excitons, local fields, phonons or spin–orbit coupling", "program": "dft", "known_error": "In our tests on 54 crystals with direct gaps over 1.2 eV, it missed the refractive index measured below the gap by 3% on average, while Abbe numbers were about a quarter too high, and absorption near the edge was often only half the measured."}, "notes": ["If this gap lies between the filled and the empty d levels of Rh, excitations within that shell can absorb light far below it.", "The onsets share the error of HSE06's gap. In our tests on 13 compounds of Ru, Rh or Os without moments, to which it gave under 2.3 eV, HSE06's gap was always wider than the measured one, by 0.35 eV on average.", "The remaining notes are on the crystal's structure and ground state.", "The gap in r²SCAN is typically 20 to 30% too narrow, by our tests."], "structure": {"cell": {"a": 13.575, "b": 9.613, "c": 8.082, "beta": 114.06}, "sites": [["Sr", "8f", 0.0948, 0.1679, 0.0258], ["Sr", "8f", 0.1426, 0.4277, 0.4736], ["Rh", "8f", 0.17, 0.1463, 0.6978], ["H", "8f", 0.0527, 0.4001, 0.1271], ["H", "8f", 0.0799, 0.0433, 0.7216], ["H", "8f", 0.0999, 0.1484, 0.4743], ["H", "8f", 0.1018, 0.2849, 0.7227], ["H", "8f", 0.237, 0.0087, 0.6827], ["H", "8f", 0.2371, 0.2541, 0.3255], ["H", "8f", 0.2439, 0.1442, 0.9172]], "relaxed_in": "r²SCAN", "starting_structure": "a guess, made by putting other elements into another crystal's structure, and relaxing or resizing it with learned potentials"}, "values": {"refractive_index_at_long_wavelengths": 2.02, "electronic_permittivity": 4.07, "refractive_index_at_589_nm": 2.09, "refractive_index_at_589_nm_by_polarisation": {"along b": 2.08, "at 50° from a": 2.09, "at 26° from c": 2.1}, "birefringence_at_long_wavelengths": 0.012, "birefringence_at_589_nm": 0.016, "abbe_number": 20, "onset_of_direct_absorption_at_1_per_μm_eV": 3.99, "onset_above_band_gap_eV": 0.31, "onset_of_direct_absorption_at_10_per_μm_eV": 4.46, "direct_absorption_at_589_nm_per_μm": 0, "efficiency_of_an_ideal_solar_cell_0.5_μm_thick_by_direct_absorption_percent": 0.1}, "ground_state": {"method": "r²SCAN", "program": "dft", "energy_above_hull_meV_per_atom": 0, "magnetic_order": "none"}, "notes_on_the_results": {"notes": ["Every transition is moved up by 0.74 eV, which makes the least direct gap 3.69 eV, as in HSE06. That is also its band gap.", "The transition across r²SCAN's least direct gap, at Γ, is forbidden or nearly so: its Kane energy 2|p|²/m is under 0.01 eV. The first transition at that point whose mean Kane energy is 1 eV or more lies 1.30 eV higher.", "Direct absorption that is under 1 per μm, but can still matter in a thick piece, begins at the least direct gap of 3.69 eV.", "Some polarisation reaches 1 per μm at 3.95 eV, and at 4.08 eV all of them do, a spread of 0.13 eV. The first polarisation lies at 4° from a and the last along b, 90° apart.", "Up to 11 eV, the mean ε₂, smoothed by 0.1 eV, has a peak of 5.4 at 6.4 eV."]}, "run_times": {"this_property": ["HSE06 single point with band energies (40 atoms, 3×3×3 k-mesh, bands at 7 k-points): 35 s on 16 vCPUs (Intel Xeon).", "r²SCAN single point with independent-particle optics (40 atoms, 36 k-points, 257 bands, k·p interpolation between the k-points): 64 s on 16 vCPUs (Intel Xeon).", "r²SCAN single point with independent-particle optics (40 atoms, 36 k-points, 1 k-point for the optics, 120 empty bands): 17 s on 16 vCPUs (Intel Xeon).", "Together these used 31 vCPU-minutes."]}}